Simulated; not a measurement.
{"formula": "Li2In2SiSe6", "space_group": "Cc", "property": "band gap under pressure", "method": {"name": "r²SCAN+rVV10, from cells of slightly less and more volume with the shape and atoms relaxed, at 0 K", "program": "dft", "known_error": "In our tests of r²SCAN on nine mostly stiff crystals without moments, the gap's dE/d ln V was on average 1.0 eV from the measured one and its dE/dP 7 meV per GPa, though a soft crystal's error per GPa can be many times that."}, "notes": ["The remaining notes are on the crystal's structure and ground state.", "The gap in r²SCAN+rVV10 is typically 20 to 30% too narrow, by our tests."], "caution": "Some of these results are doubtful; see the notes after them.", "values": {"gap_slope_with_pressure_meV_per_GPa": -18.1, "gap_slope_with_log_volume_eV": 0.5, "least_direct_gap_slope_with_log_volume_eV": 0.5, "hydrostatic_bulk_modulus_GPa": 27.9}, "structure": {"cell": {"a": 12.67, "b": 7.368, "c": 12.614, "beta": 109.92}, "sites": [["Li", "4a", 0, 0.1016, 0], ["Li", "4a", 0.2102, 0.3007, 0.6654], ["In", "4a", 0.0222, 0.4035, 0.3127], ["In", "4a", 0.3441, 0.0674, 0.0095], ["Si", "4a", 0.2749, 0.2328, 0.2516], ["Se", "4a", 0.0178, 0.2544, 0.4978], ["Se", "4a", 0.1979, 0.2638, 0.0627], ["Se", "4a", 0.2044, 0.0191, 0.8029], ["Se", "4a", 0.2305, 0.4795, 0.335], ["Se", "4a", 0.3959, 0.2364, 0.6222], ["Se", "4a", 0.4635, 0.2485, 0.3021]], "relaxed_in": "r²SCAN+rVV10", "starting_structure": "a measured one from the Crystallography Open Database"}, "ground_state": {"method": "r²SCAN+rVV10", "program": "dft", "energy_above_hull_meV_per_atom": 0, "band_gap_eV": 1.95, "magnetic_order": "none"}, "notes_on_the_results": {"notes": ["With 2% less and more volume (steps of 0.02 in ln V), and the shape and atoms relaxed, the pressure changes by +0.59 and −0.53 GPa, which is a bulk modulus of 27.9 GPa. Each 1% of volume changes a by 0.26%, b by 0.46% and c by 0.24%, and the angles too.", "The r²SCAN+rVV10 gap changes by −11 meV when squeezed and by +9 meV when stretched, so dE/d ln V is 0.50 eV and dE/dP is −18.1 meV per GPa.", "The gap stays direct, so the least direct gap has nearly the same slope.", "A slope of under 1 eV in the volume is within the method's error, so even its sign is unsure."]}, "run_times": {"this_property": ["r²SCAN+rVV10 relaxation in a fixed cell, 7 runs (22 atoms, 75 k-points): from 40 s (3 steps) to 1.7 min (6 steps) on 16 vCPUs (AMD EPYC), summing to 7.8 min.", "r²SCAN+rVV10 single point with band energies, 3 runs (22 atoms, bands at 14 k-points): from 12 s to 13 s (both of those: 24 k-points) on 16 vCPUs (AMD EPYC), summing to 37 s.", "Together these used 2.3 vCPU-hours."]}}